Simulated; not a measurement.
{"material": "amorphous Hf₀.₈Zn₀.₂O₁.₈ on GaN", "family": "amorphous insulators on GaN and silicon carbide", "design": {"channel": "GaN", "host": "Hf", "guest": "Zn", "share": 0.2, "nitrogen": 0}, "what": "one periodic stack of amorphous Hf₀.₈Zn₀.₂O₁.₈ and GaN(0001), with two interfaces", "formula": "Ga120Hf32Zn8H18N120O81", "method": "Quenched from the melt with the learned potential PET-MAD, and partly relaxed in r²SCAN with the channel's inner planes held. The barriers use this stack's line-up, HSE06 edges for the channel, and dielectric-dependent PBE0 edges for the vibrating glass. The channel is two mirrored halves, whose backs are capped with hydrogen and face each other across a gap.", "check_against_measurements": {"summary": "Barriers for holes were compared with 18 photoemission values from three groups, mostly of simple oxides on GaN. A change of insulator within one group's values was 0.63 eV off, against 1.03 eV for predicting no change, but among the metal oxides alone it was hardly better than predicting no change. Barriers for electrons failed the same check (1.6 eV off, no better than no change), and oxynitrides, the interface's own dipole and the other properties are unchecked.", "properties": {"barrier for holes": {"bar": "missed, with an error in a change of 0.63 eV, where 0.5 was allowed and predicting no change gives 1.03", "least_change_taken_as_resolved": "0.65 eV"}}, "failed": {"barrier for electrons": "an error in a change of 1.63 eV, against a bar of 0.50 and 1.60 for predicting no change"}}, "known_limit": "Against 12 measured cases on GaN and SiC, ten of this method's conduction edges were within about 0.8 eV, as often high as low. MgO's was about 3 eV too low, and that of an oxide of Al and Ti 1.5 eV too high. So a change in the barrier for electrons between insulators was no better than predicting none.", "caveats": ["By our own rule, a cell is partly crystallised if its cations' strongest Bragg peak is over half a perfect crystal's. Glassy ones have 0.15 to 0.4 of it, and some lie between.", "The hybrid's gaps of these glasses can miss those of real films by about 2 eV either way. Silica's is 9.9 eV against a measured 8.9 (Afanas'ev and Stesmans, 2000), and MgO's barriers on GaN are 2.3 eV for holes and 0.1 for electrons, against a measured 1.2 and 2.8 (Supardan and colleagues, 2019)."], "against_photoemission": "This very pair wasn't compared. In the check's HfO₂ on GaN, the barrier for holes is 0.31 eV above the median of 2 series of measurements (whose values span 1.3 eV). This design may miss by another amount.", "quench_ps": 13.8, "partly_crystallised": false, "strongest_bragg_peak_of_the_cations": 0.263, "barriers_ev": {"electrons": 1.849, "holes": 0.874}, "r2scan_gap_at_one_k_point_ev": 2.335, "largest_force_left_ev_angstrom": 0.13, "structure_from_learned_potential": {"lattice_angstrom": [[9.567, 5.524, 0.0], [-9.567, 5.524, 0.0], [0.0, 0.0, 46.407]], "sites_fractional": [["Ga", 0.9906, 0.5002, 0.6042], ["Ga", 0.1637, 0.8327, 0.6043], ["Ga", 0.9965, 0.0009, 0.6058], ["Ga", 0.1608, 0.3317, 0.6051], ["Ga", 0.3259, 0.6636, 0.6035], ["Ga", 0.3292, 0.1635, 0.6038], ["Ga", 0.497, 0.5049, 0.603], ["Ga", 0.6643, 0.8354, 0.6052], ["Ga", 0.5004, 0.0045, 0.6031], ["Ga", 0.6641, 0.3355, 0.6045], ["Ga", 0.8274, 0.6685, 0.6045], ["Ga", 0.8325, 0.1686, 0.6027], ["N", 0.16, 0.6638, 0.591], ["N", 0.331, 0.9996, 0.59], ["N", 0.1646, 0.1676, 0.5913], ["N", 0.3264, 0.4982, 0.5904], ["N", 0.4939, 0.8326, 0.5913], ["N", 0.4966, 0.3339, 0.5912], ["N", 0.6634, 0.6702, 0.5901], ["N", 0.8298, 0.0, 0.5906], ["N", 0.6664, 0.1709, 0.59], ["N", 0.8281, 0.5011, 0.5905], ["N", 0.9973, 0.8347, 0.5916], ["N", 0.9976, 0.3373, 0.5904], ["Ga", 0.1657, 0.6662, 0.5486], ["Ga", 0.333, 0.9999, 0.5483], ["Ga", 0.1663, 0.1668, 0.549], ["Ga", 0.332, 0.4993, 0.5484], ["Ga", 0.4996, 0.8331, 0.5488], ["Ga", 0.4997, 0.3331, 0.5488], ["Ga", 0.6666, 0.6675, 0.5484], ["Ga", 0.8329, 0.9995, 0.5487], ["Ga", 0.6669, 0.1676, 0.5482], ["Ga", 0.8327, 0.5001, 0.5485], ["Ga", 0.9997, 0.8338, 0.5491], ["Ga", 0.0001, 0.3342, 0.5485], ["N", 0.0, 0.5, 0.5348], ["N", 0.1667, 0.8333, 0.5348], ["N", 0.0, 0.0, 0.5348], ["N", 0.1667, 0.3333, 0.5348], ["N", 0.3333, 0.6667, 0.5348], ["N", 0.3333, 0.1667, 0.5348], ["N", 0.5, 0.5, 0.5348], ["N", 0.6667, 0.8333, 0.5348], ["N", 0.5, 0.0, 0.5348], ["N", 0.6667, 0.3333, 0.5348], ["N", 0.8333, 0.6667, 0.5348], ["N", 0.8333, 0.1667, 0.5348], ["Ga", 0.0, 0.5, 0.4927], ["Ga", 0.1667, 0.8333, 0.4927], ["Ga", 0.0, 0.0, 0.4927], ["Ga", 0.1667, 0.3333, 0.4927], ["Ga", 0.3333, 0.6667, 0.4927], ["Ga", 0.3333, 0.1667, 0.4927], ["Ga", 0.5, 0.5, 0.4927], ["Ga", 0.6667, 0.8333, 0.4927], ["Ga", 0.5, 0.0, 0.4927], ["Ga", 0.6667, 0.3333, 0.4927], ["Ga", 0.8333, 0.6667, 0.4927], ["Ga", 0.8333, 0.1667, 0.4927], ["N", 0.1667, 0.6667, 0.4789], ["N", 0.3333, 1.0, 0.4789], ["N", 0.1667, 0.1667, 0.4789], ["N", 0.3333, 0.5, 0.4789], ["N", 0.5, 0.8333, 0.4789], ["N", 0.5, 0.3333, 0.4789], ["N", 0.6667, 0.6667, 0.4789], ["N", 0.8333, 1.0, 0.4789], ["N", 0.6667, 0.1667, 0.4789], ["N", 0.8333, 0.5, 0.4789], ["N", 0.0, 0.8333, 0.4789], ["N", 1.0, 0.3333, 0.4789], ["Ga", 0.1667, 0.6667, 0.4367], ["Ga", 0.3333, 1.0, 0.4367], ["Ga", 0.1667, 0.1667, 0.4367], ["Ga", 0.3333, 0.5, 0.4367], ["Ga", 0.5, 0.8333, 0.4367], ["Ga", 0.5, 0.3333, 0.4367], ["Ga", 0.6667, 0.6667, 0.4367], ["Ga", 0.8333, 1.0, 0.4367], ["Ga", 0.6667, 0.1667, 0.4367], ["Ga", 0.8333, 0.5, 0.4367], ["Ga", 0.0, 0.8333, 0.4367], ["Ga", 1.0, 0.3333, 0.4367], ["N", 0.0, 0.5, 0.4229], ["N", 0.1667, 0.8333, 0.4229], ["N", 0.0, 0.0, 0.4229], ["N", 0.1667, 0.3333, 0.4229], ["N", 0.3333, 0.6667, 0.4229], ["N", 0.3333, 0.1667, 0.4229], ["N", 0.5, 0.5, 0.4229], ["N", 0.6667, 0.8333, 0.4229], ["N", 0.5, 0.0, 0.4229], ["N", 0.6667, 0.3333, 0.4229], ["N", 0.8333, 0.6667, 0.4229], ["N", 0.8333, 0.1667, 0.4229], ["Ga", 0.0, 0.5, 0.3807], ["Ga", 0.1667, 0.8333, 0.3807], ["Ga", 0.0, 0.0, 0.3807], ["Ga", 0.1667, 0.3333, 0.3807], ["Ga", 0.3333, 0.6667, 0.3807], ["Ga", 0.3333, 0.1667, 0.3807], ["Ga", 0.5, 0.5, 0.3807], ["Ga", 0.6667, 0.8333, 0.3807], ["Ga", 0.5, 0.0, 0.3807], ["Ga", 0.6667, 0.3333, 0.3807], ["Ga", 0.8333, 0.6667, 0.3807], ["Ga", 0.8333, 0.1667, 0.3807], ["N", 0.1667, 0.6667, 0.3669], ["N", 0.3333, 1.0, 0.3669], ["N", 0.1667, 0.1667, 0.3669], ["N", 0.3333, 0.5, 0.3669], ["N", 0.5, 0.8333, 0.3669], ["N", 0.5, 0.3333, 0.3669], ["N", 0.6667, 0.6667, 0.3669], ["N", 0.8333, 1.0, 0.3669], ["N", 0.6667, 0.1667, 0.3669], ["N", 0.8333, 0.5, 0.3669], ["N", 0.0, 0.8333, 0.3669], ["N", 1.0, 0.3333, 0.3669], ["H", 0.3333, 1.0, 0.345], ["H", 0.1667, 0.1667, 0.345], ["H", 0.3333, 0.5, 0.345], ["H", 0.5, 0.8333, 0.345], ["H", 0.6667, 0.6667, 0.345], ["H", 0.6667, 0.1667, 0.345], ["H", 0.8333, 0.5, 0.345], ["H", 0.0, 0.8333, 0.345], ["H", 1.0, 0.3333, 0.345], ["Ga", 0.0014, 0.505, 0.9978], ["Ga", 0.1686, 0.8341, 0.0005], ["Ga", 0.9973, 0.999, 0.9999], ["Ga", 0.1656, 0.3305, 0.0003], ["Ga", 0.332, 0.6626, 0.0012], ["Ga", 0.33, 0.1634, 0.004], ["Ga", 0.4961, 0.4936, 0.0], ["Ga", 0.6636, 0.8307, 0.0], ["Ga", 0.5017, 0.9971, 0.0035], ["Ga", 0.6671, 0.3328, 0.9979], ["Ga", 0.8388, 0.669, 0.9986], ["Ga", 0.8287, 0.1664, 0.9984], ["N", 0.1659, 0.6658, 0.0137], ["N", 0.3344, 0.9977, 0.0153], ["N", 0.1617, 0.1633, 0.015], ["N", 0.331, 0.4939, 0.0147], ["N", 0.4996, 0.8295, 0.015], ["N", 0.5018, 0.3312, 0.0139], ["N", 0.6668, 0.6637, 0.0122], ["N", 0.8292, 0.0001, 0.0132], ["N", 0.6674, 0.1683, 0.0139], ["N", 0.8333, 0.5007, 0.0127], ["N", 0.0021, 0.8356, 0.0139], ["N", 0.9977, 0.3343, 0.0117], ["Ga", 0.1662, 0.6661, 0.0557], ["Ga", 0.3331, 0.999, 0.0569], ["Ga", 0.1652, 0.1662, 0.0566], ["Ga", 0.3331, 0.4988, 0.0562], ["Ga", 0.5003, 0.8324, 0.0566], ["Ga", 0.5015, 0.3338, 0.056], ["Ga", 0.6671, 0.6663, 0.0552], ["Ga", 0.8328, 0.0005, 0.0556], ["Ga", 0.6678, 0.1681, 0.0559], ["Ga", 0.8336, 0.5003, 0.0551], ["Ga", 0.0002, 0.8337, 0.0558], ["Ga", 0.9995, 0.3338, 0.0549], ["N", 0.0, 0.5, 0.0698], ["N", 0.1667, 0.8333, 0.0698], ["N", 0.0, 0.0, 0.0698], ["N", 0.1667, 0.3333, 0.0698], ["N", 0.3333, 0.6667, 0.0698], ["N", 0.3333, 0.1667, 0.0698], ["N", 0.5, 0.5, 0.0698], ["N", 0.6667, 0.8333, 0.0698], ["N", 0.5, 0.0, 0.0698], ["N", 0.6667, 0.3333, 0.0698], ["N", 0.8333, 0.6667, 0.0698], ["N", 0.8333, 0.1667, 0.0698], ["Ga", 0.0, 0.5, 0.1119], ["Ga", 0.1667, 0.8333, 0.1119], ["Ga", 0.0, 0.0, 0.1119], ["Ga", 0.1667, 0.3333, 0.1119], ["Ga", 0.3333, 0.6667, 0.1119], ["Ga", 0.3333, 0.1667, 0.1119], ["Ga", 0.5, 0.5, 0.1119], ["Ga", 0.6667, 0.8333, 0.1119], ["Ga", 0.5, 0.0, 0.1119], ["Ga", 0.6667, 0.3333, 0.1119], ["Ga", 0.8333, 0.6667, 0.1119], ["Ga", 0.8333, 0.1667, 0.1119], ["N", 0.1667, 0.6667, 0.1257], ["N", 0.3333, 1.0, 0.1257], ["N", 0.1667, 0.1667, 0.1257], ["N", 0.3333, 0.5, 0.1257], ["N", 0.5, 0.8333, 0.1257], ["N", 0.5, 0.3333, 0.1257], ["N", 0.6667, 0.6667, 0.1257], ["N", 0.8333, 1.0, 0.1257], ["N", 0.6667, 0.1667, 0.1257], ["N", 0.8333, 0.5, 0.1257], ["N", 0.0, 0.8333, 0.1257], ["N", 1.0, 0.3333, 0.1257], ["Ga", 0.1667, 0.6667, 0.1679], ["Ga", 0.3333, 1.0, 0.1679], ["Ga", 0.1667, 0.1667, 0.1679], ["Ga", 0.3333, 0.5, 0.1679], ["Ga", 0.5, 0.8333, 0.1679], ["Ga", 0.5, 0.3333, 0.1679], ["Ga", 0.6667, 0.6667, 0.1679], ["Ga", 0.8333, 1.0, 0.1679], ["Ga", 0.6667, 0.1667, 0.1679], ["Ga", 0.8333, 0.5, 0.1679], ["Ga", 0.0, 0.8333, 0.1679], ["Ga", 1.0, 0.3333, 0.1679], ["N", 0.0, 0.5, 0.1817], ["N", 0.1667, 0.8333, 0.1817], ["N", 0.0, 0.0, 0.1817], ["N", 0.1667, 0.3333, 0.1817], ["N", 0.3333, 0.6667, 0.1817], ["N", 0.3333, 0.1667, 0.1817], ["N", 0.5, 0.5, 0.1817], ["N", 0.6667, 0.8333, 0.1817], ["N", 0.5, 0.0, 0.1817], ["N", 0.6667, 0.3333, 0.1817], ["N", 0.8333, 0.6667, 0.1817], ["N", 0.8333, 0.1667, 0.1817], ["Ga", 0.0, 0.5, 0.2239], ["Ga", 0.1667, 0.8333, 0.2239], ["Ga", 0.0, 0.0, 0.2239], ["Ga", 0.1667, 0.3333, 0.2239], ["Ga", 0.3333, 0.6667, 0.2239], ["Ga", 0.3333, 0.1667, 0.2239], ["Ga", 0.5, 0.5, 0.2239], ["Ga", 0.6667, 0.8333, 0.2239], ["Ga", 0.5, 0.0, 0.2239], ["Ga", 0.6667, 0.3333, 0.2239], ["Ga", 0.8333, 0.6667, 0.2239], ["Ga", 0.8333, 0.1667, 0.2239], ["N", 0.1667, 0.6667, 0.2377], ["N", 0.3333, 1.0, 0.2377], ["N", 0.1667, 0.1667, 0.2377], ["N", 0.3333, 0.5, 0.2377], ["N", 0.5, 0.8333, 0.2377], ["N", 0.5, 0.3333, 0.2377], ["N", 0.6667, 0.6667, 0.2377], ["N", 0.8333, 1.0, 0.2377], ["N", 0.6667, 0.1667, 0.2377], ["N", 0.8333, 0.5, 0.2377], ["N", 0.0, 0.8333, 0.2377], ["N", 1.0, 0.3333, 0.2377], ["H", 0.3333, 1.0, 0.2596], ["H", 0.1667, 0.1667, 0.2596], ["H", 0.3333, 0.5, 0.2596], ["H", 0.5, 0.8333, 0.2596], ["H", 0.6667, 0.6667, 0.2596], ["H", 0.6667, 0.1667, 0.2596], ["H", 0.8333, 0.5, 0.2596], ["H", 0.0, 0.8333, 0.2596], ["H", 1.0, 0.3333, 0.2596], ["Hf", 0.9075, 0.2268, 0.7962], ["Hf", 0.2239, 0.9947, 0.8255], ["Hf", 0.6325, 0.9741, 0.9319], ["O", 0.3153, 0.1474, 0.9645], ["O", 0.8137, 0.9947, 0.9146], ["Hf", 0.3362, 0.9836, 0.6662], ["Zn", 0.3781, 0.8547, 0.7911], ["O", 0.1647, 0.6383, 0.9057], ["Hf", 0.6869, 0.1804, 0.669], ["O", 0.6618, 0.6643, 0.9149], ["O", 0.4793, 0.4992, 0.6422], ["O", 0.0102, 0.7996, 0.7544], ["O", 0.2457, 0.858, 0.8502], ["O", 0.4666, 0.3421, 0.7475], ["Zn", 0.2362, 0.304, 0.7835], ["O", 0.8805, 0.7081, 0.9596], ["O", 0.3127, 0.8232, 0.7497], ["O", 0.644, 0.832, 0.6443], ["O", 0.5562, 0.392, 0.8711], ["O", 0.7761, 0.6406, 0.7952], ["O", 0.5077, 0.9939, 0.9633], ["Zn", 0.1664, 0.0173, 0.8936], ["O", 0.4721, 0.4668, 0.9601], ["O", 0.5308, 0.3301, 0.8095], ["O", 0.8353, 0.183, 0.6427], ["O", 0.0524, 0.4357, 0.8528], ["O", 0.345, 0.1552, 0.6446], ["O", 0.3485, 0.6455, 0.9634], ["O", 0.5777, 0.1485, 0.8423], ["O", 0.9485, 0.6909, 0.7003], ["O", 0.2527, 0.3758, 0.8593], ["Hf", 0.1279, 0.4909, 0.6664], ["Hf", 0.8258, 0.5386, 0.6731], ["O", 0.2254, 0.3856, 0.7459], ["Zn", 0.579, 0.7582, 0.7412], ["O", 0.7259, 0.837, 0.8174], ["Hf", 0.4748, 0.6355, 0.9363], ["Hf", 0.8233, 0.0419, 0.7348], ["O", 0.8445, 0.1435, 0.8368], ["Hf", 0.8679, 0.853, 0.7901], ["O", 0.2464, 0.9009, 0.9085], ["Hf", 0.1713, 0.4673, 0.889], ["O", 0.7749, 0.0926, 0.6934], ["O", 0.1254, 0.3283, 0.6447], ["O", 0.5906, 0.9936, 0.7966], ["Hf", 0.1232, 0.7443, 0.7291], ["O", 0.5111, 0.153, 0.6944], ["Hf", 0.5845, 0.4925, 0.7831], ["O", 0.3083, 0.6779, 0.8033], ["O", 0.7262, 0.4644, 0.7563], ["O", 0.104, 0.3708, 0.7957], ["Hf", 0.2438, 0.5169, 0.8258], ["O", 0.3093, 0.6366, 0.6453], ["O", 0.5271, 0.892, 0.862], ["Hf", 0.3819, 0.3251, 0.8419], ["Hf", 0.9876, 0.1619, 0.9347], ["Hf", 0.3407, 0.8096, 0.8803], ["O", 0.523, 0.0479, 0.9093], ["Hf", 0.6295, 0.3265, 0.7267], ["O", 0.9984, 0.5271, 0.9575], ["Hf", 0.4723, 0.3476, 0.6637], ["O", 0.1559, 0.2916, 0.9609], ["O", 0.8177, 0.1676, 0.9566], ["O", 0.4154, 0.2039, 0.9156], ["O", 0.3301, 0.3259, 0.691], ["O", 0.8998, 0.0547, 0.7781], ["Hf", 0.0687, 0.4197, 0.7355], ["Hf", 0.663, 0.9604, 0.8324], ["Hf", 0.4039, 0.4517, 0.7244], ["O", 0.1531, 0.5914, 0.7047], ["O", 0.3605, 0.0189, 0.7958], ["Hf", 0.8351, 0.8237, 0.9334], ["O", 0.6223, 0.4619, 0.6947], ["Zn", 0.9022, 0.5972, 0.7734], ["O", 0.6857, 0.3312, 0.9585], ["O", 0.3116, 0.6302, 0.8635], ["O", 0.047, 0.3308, 0.6955], ["Hf", 0.0572, 0.7126, 0.929], ["O", 0.7444, 0.2879, 0.8919], ["O", 0.1965, 0.8389, 0.6429], ["O", 0.3116, 0.1272, 0.8617], ["O", 0.1921, 0.8479, 0.9608], ["O", 0.4859, 0.6419, 0.7034], ["O", 0.4818, 0.7981, 0.9149], ["O", 0.9913, 0.0246, 0.6442], ["O", 0.8995, 0.2465, 0.7487], ["Zn", 0.6937, 0.5298, 0.8962], ["O", 0.8655, 0.5494, 0.9117], ["Hf", 0.485, 0.7446, 0.6691], ["O", 0.6635, 0.3406, 0.6457], ["Hf", 0.5409, 0.2017, 0.8804], ["O", 0.3986, 0.4689, 0.81], ["O", 0.1447, 0.1647, 0.9116], ["Hf", 0.4536, 0.9791, 0.7268], ["O", 0.6086, 0.938, 0.7359], ["O", 0.9622, 0.0303, 0.7074], ["O", 0.5609, 0.1532, 0.7515], ["O", 0.5107, 0.5894, 0.7587], ["O", 0.5203, 0.0385, 0.6427], ["Hf", 0.3212, 0.2984, 0.9362], ["Hf", 0.8412, 0.3772, 0.9323], ["O", 0.785, 0.3531, 0.6969], ["Zn", 0.869, 0.2943, 0.8627], ["O", 0.8088, 0.6468, 0.6432], ["Hf", 0.9655, 0.1435, 0.6708], ["O", 0.3317, 0.4672, 0.9138], ["O", 0.0378, 0.5635, 0.7552], ["O", 0.9624, 0.9971, 0.9606], ["O", 0.4437, 0.8824, 0.6871], ["O", 0.7852, 0.8386, 0.7455], ["O", 0.9915, 0.8431, 0.9086], ["O", 0.2511, 0.9301, 0.7063], ["O", 0.2411, 0.1862, 0.812], ["O", 0.9932, 0.3273, 0.9123], ["Hf", 0.575, 0.1763, 0.7994], ["O", 0.6546, 0.8238, 0.9588], ["Hf", 0.3685, 0.0251, 0.9406], ["Zn", 0.9262, 0.8406, 0.719], ["O", 0.7825, 0.3025, 0.7971], ["O", 0.0282, 0.8979, 0.8143], ["O", 0.9779, 0.5076, 0.6467]]}, "structure_after_r2scan": {"lattice_angstrom": [[9.567, 5.524, 0.0], [-9.567, 5.524, 0.0], [0.0, 0.0, 46.407]], "sites_fractional": [["Ga", 0.9944, 0.5007, 0.6046], ["Ga", 0.168, 0.8339, 0.6047], ["Ga", 0.9999, 0.0011, 0.6058], ["Ga", 0.1647, 0.3323, 0.605], ["Ga", 0.3299, 0.6646, 0.6036], ["Ga", 0.3332, 0.1644, 0.6043], ["Ga", 0.5003, 0.5053, 0.6033], ["Ga", 0.6681, 0.8362, 0.6051], ["Ga", 0.5045, 0.0056, 0.6033], ["Ga", 0.6682, 0.3359, 0.6047], ["Ga", 0.831, 0.6688, 0.6048], ["Ga", 0.8363, 0.1692, 0.6028], ["N", 0.1635, 0.6647, 0.5911], ["N", 0.3349, 0.0008, 0.5901], ["N", 0.1684, 0.168, 0.5913], ["N", 0.3303, 0.4992, 0.5904], ["N", 0.4975, 0.8334, 0.5913], ["N", 0.5004, 0.3347, 0.5914], ["N", 0.6668, 0.6705, 0.5902], ["N", 0.8335, 0.0009, 0.5905], ["N", 0.6704, 0.1717, 0.59], ["N", 0.8319, 0.5016, 0.5906], ["N", 0.001, 0.8349, 0.5917], ["N", 0.0013, 0.3381, 0.5904], ["Ga", 0.166, 0.6663, 0.5488], ["Ga", 0.3334, 0.0001, 0.5485], ["Ga", 0.1668, 0.1668, 0.5491], ["Ga", 0.3325, 0.4994, 0.5485], ["Ga", 0.4999, 0.8333, 0.5489], ["Ga", 0.5001, 0.3332, 0.5489], ["Ga", 0.6671, 0.6675, 0.5486], ["Ga", 0.8334, 0.9997, 0.5487], ["Ga", 0.6673, 0.1678, 0.5483], ["Ga", 0.8332, 0.5002, 0.5487], ["Ga", 0.0001, 0.8338, 0.5493], ["Ga", 0.0005, 0.3345, 0.5486], ["N", 0.0, 0.5, 0.5348], ["N", 0.1667, 0.8333, 0.5348], ["N", 0.0, 0.0, 0.5348], ["N", 0.1667, 0.3333, 0.5348], ["N", 0.3333, 0.6667, 0.5348], ["N", 0.3333, 0.1667, 0.5348], ["N", 0.5, 0.5, 0.5348], ["N", 0.6667, 0.8333, 0.5348], ["N", 0.5, 0.0, 0.5348], ["N", 0.6667, 0.3333, 0.5348], ["N", 0.8333, 0.6667, 0.5348], ["N", 0.8333, 0.1667, 0.5348], ["Ga", 0.0, 0.5, 0.4927], ["Ga", 0.1667, 0.8333, 0.4927], ["Ga", 0.0, 0.0, 0.4927], ["Ga", 0.1667, 0.3333, 0.4927], ["Ga", 0.3333, 0.6667, 0.4927], ["Ga", 0.3333, 0.1667, 0.4927], ["Ga", 0.5, 0.5, 0.4927], ["Ga", 0.6667, 0.8333, 0.4927], ["Ga", 0.5, 0.0, 0.4927], ["Ga", 0.6667, 0.3333, 0.4927], ["Ga", 0.8333, 0.6667, 0.4927], ["Ga", 0.8333, 0.1667, 0.4927], ["N", 0.1667, 0.6667, 0.4789], ["N", 0.3333, 1.0, 0.4789], ["N", 0.1667, 0.1667, 0.4789], ["N", 0.3333, 0.5, 0.4789], ["N", 0.5, 0.8333, 0.4789], ["N", 0.5, 0.3333, 0.4789], ["N", 0.6667, 0.6667, 0.4789], ["N", 0.8333, 1.0, 0.4789], ["N", 0.6667, 0.1667, 0.4789], ["N", 0.8333, 0.5, 0.4789], ["N", 0.0, 0.8333, 0.4789], ["N", 1.0, 0.3333, 0.4789], ["Ga", 0.1667, 0.6667, 0.4367], ["Ga", 0.3333, 1.0, 0.4367], ["Ga", 0.1667, 0.1667, 0.4367], ["Ga", 0.3333, 0.5, 0.4367], ["Ga", 0.5, 0.8333, 0.4367], ["Ga", 0.5, 0.3333, 0.4367], ["Ga", 0.6667, 0.6667, 0.4367], ["Ga", 0.8333, 1.0, 0.4367], ["Ga", 0.6667, 0.1667, 0.4367], ["Ga", 0.8333, 0.5, 0.4367], ["Ga", 0.0, 0.8333, 0.4367], ["Ga", 1.0, 0.3333, 0.4367], ["N", 0.0, 0.5, 0.4229], ["N", 0.1667, 0.8333, 0.4229], ["N", 0.0, 0.0, 0.4229], ["N", 0.1667, 0.3333, 0.4229], ["N", 0.3333, 0.6667, 0.4229], ["N", 0.3333, 0.1667, 0.4229], ["N", 0.5, 0.5, 0.4229], ["N", 0.6667, 0.8333, 0.4229], ["N", 0.5, 0.0, 0.4229], ["N", 0.6667, 0.3333, 0.4229], ["N", 0.8333, 0.6667, 0.4229], ["N", 0.8333, 0.1667, 0.4229], ["Ga", 0.0, 0.5, 0.3807], ["Ga", 0.1667, 0.8333, 0.3807], ["Ga", 0.0, 0.0, 0.3807], ["Ga", 0.1667, 0.3333, 0.3807], ["Ga", 0.3333, 0.6667, 0.3807], ["Ga", 0.3333, 0.1667, 0.3807], ["Ga", 0.5, 0.5, 0.3807], ["Ga", 0.6667, 0.8333, 0.3807], ["Ga", 0.5, 0.0, 0.3807], ["Ga", 0.6667, 0.3333, 0.3807], ["Ga", 0.8333, 0.6667, 0.3807], ["Ga", 0.8333, 0.1667, 0.3807], ["N", 0.1667, 0.6667, 0.3669], ["N", 0.3333, 1.0, 0.3669], ["N", 0.1667, 0.1667, 0.3669], ["N", 0.3333, 0.5, 0.3669], ["N", 0.5, 0.8333, 0.3669], ["N", 0.5, 0.3333, 0.3669], ["N", 0.6667, 0.6667, 0.3669], ["N", 0.8333, 1.0, 0.3669], ["N", 0.6667, 0.1667, 0.3669], ["N", 0.8333, 0.5, 0.3669], ["N", 0.0, 0.8333, 0.3669], ["N", 1.0, 0.3333, 0.3669], ["H", 0.3333, 1.0, 0.345], ["H", 0.1667, 0.1667, 0.345], ["H", 0.3333, 0.5, 0.345], ["H", 0.5, 0.8333, 0.345], ["H", 0.6667, 0.6667, 0.345], ["H", 0.6667, 0.1667, 0.345], ["H", 0.8333, 0.5, 0.345], ["H", 0.0, 0.8333, 0.345], ["H", 1.0, 0.3333, 0.345], ["Ga", 0.0026, 0.505, 0.998], ["Ga", 0.1693, 0.8337, 0.0006], ["Ga", 0.9983, 0.9989, 0.9999], ["Ga", 0.1668, 0.3303, 0.0002], ["Ga", 0.3334, 0.6624, 0.0012], ["Ga", 0.3309, 0.1631, 0.0039], ["Ga", 0.4971, 0.493, 0.0003], ["Ga", 0.665, 0.8313, 0.9999], ["Ga", 0.5033, 0.9978, 0.0029], ["Ga", 0.6688, 0.3332, 0.9982], ["Ga", 0.8397, 0.6689, 0.9986], ["Ga", 0.8307, 0.167, 0.9984], ["N", 0.1673, 0.6659, 0.0138], ["N", 0.3359, 0.9976, 0.0151], ["N", 0.163, 0.1632, 0.015], ["N", 0.332, 0.4935, 0.0149], ["N", 0.501, 0.8304, 0.0148], ["N", 0.5027, 0.3306, 0.014], ["N", 0.6677, 0.6641, 0.0122], ["N", 0.8305, 0.0004, 0.0133], ["N", 0.6688, 0.1682, 0.0139], ["N", 0.8348, 0.5012, 0.0129], ["N", 0.0031, 0.8356, 0.0139], ["N", 0.9995, 0.3346, 0.0118], ["Ga", 0.1663, 0.6661, 0.0557], ["Ga", 0.3333, 0.999, 0.0567], ["Ga", 0.1653, 0.1662, 0.0565], ["Ga", 0.333, 0.4987, 0.0562], ["Ga", 0.5004, 0.8326, 0.0564], ["Ga", 0.5016, 0.3338, 0.056], ["Ga", 0.6672, 0.6664, 0.0551], ["Ga", 0.8328, 0.0005, 0.0555], ["Ga", 0.6678, 0.1679, 0.0558], ["Ga", 0.8336, 0.5004, 0.0551], ["Ga", 0.0003, 0.8338, 0.0557], ["Ga", 0.9998, 0.3338, 0.0549], ["N", 0.0, 0.5, 0.0698], ["N", 0.1667, 0.8333, 0.0698], ["N", 0.0, 0.0, 0.0698], ["N", 0.1667, 0.3333, 0.0698], ["N", 0.3333, 0.6667, 0.0698], ["N", 0.3333, 0.1667, 0.0698], ["N", 0.5, 0.5, 0.0698], ["N", 0.6667, 0.8333, 0.0698], ["N", 0.5, 0.0, 0.0698], ["N", 0.6667, 0.3333, 0.0698], ["N", 0.8333, 0.6667, 0.0698], ["N", 0.8333, 0.1667, 0.0698], ["Ga", 0.0, 0.5, 0.1119], ["Ga", 0.1667, 0.8333, 0.1119], ["Ga", 0.0, 0.0, 0.1119], ["Ga", 0.1667, 0.3333, 0.1119], ["Ga", 0.3333, 0.6667, 0.1119], ["Ga", 0.3333, 0.1667, 0.1119], ["Ga", 0.5, 0.5, 0.1119], ["Ga", 0.6667, 0.8333, 0.1119], ["Ga", 0.5, 0.0, 0.1119], ["Ga", 0.6667, 0.3333, 0.1119], ["Ga", 0.8333, 0.6667, 0.1119], ["Ga", 0.8333, 0.1667, 0.1119], ["N", 0.1667, 0.6667, 0.1257], ["N", 0.3333, 1.0, 0.1257], ["N", 0.1667, 0.1667, 0.1257], ["N", 0.3333, 0.5, 0.1257], ["N", 0.5, 0.8333, 0.1257], ["N", 0.5, 0.3333, 0.1257], ["N", 0.6667, 0.6667, 0.1257], ["N", 0.8333, 1.0, 0.1257], ["N", 0.6667, 0.1667, 0.1257], ["N", 0.8333, 0.5, 0.1257], ["N", 0.0, 0.8333, 0.1257], ["N", 1.0, 0.3333, 0.1257], ["Ga", 0.1667, 0.6667, 0.1679], ["Ga", 0.3333, 1.0, 0.1679], ["Ga", 0.1667, 0.1667, 0.1679], ["Ga", 0.3333, 0.5, 0.1679], ["Ga", 0.5, 0.8333, 0.1679], ["Ga", 0.5, 0.3333, 0.1679], ["Ga", 0.6667, 0.6667, 0.1679], ["Ga", 0.8333, 1.0, 0.1679], ["Ga", 0.6667, 0.1667, 0.1679], ["Ga", 0.8333, 0.5, 0.1679], ["Ga", 0.0, 0.8333, 0.1679], ["Ga", 1.0, 0.3333, 0.1679], ["N", 0.0, 0.5, 0.1817], ["N", 0.1667, 0.8333, 0.1817], ["N", 0.0, 0.0, 0.1817], ["N", 0.1667, 0.3333, 0.1817], ["N", 0.3333, 0.6667, 0.1817], ["N", 0.3333, 0.1667, 0.1817], ["N", 0.5, 0.5, 0.1817], ["N", 0.6667, 0.8333, 0.1817], ["N", 0.5, 0.0, 0.1817], ["N", 0.6667, 0.3333, 0.1817], ["N", 0.8333, 0.6667, 0.1817], ["N", 0.8333, 0.1667, 0.1817], ["Ga", 0.0, 0.5, 0.2239], ["Ga", 0.1667, 0.8333, 0.2239], ["Ga", 0.0, 0.0, 0.2239], ["Ga", 0.1667, 0.3333, 0.2239], ["Ga", 0.3333, 0.6667, 0.2239], ["Ga", 0.3333, 0.1667, 0.2239], ["Ga", 0.5, 0.5, 0.2239], ["Ga", 0.6667, 0.8333, 0.2239], ["Ga", 0.5, 0.0, 0.2239], ["Ga", 0.6667, 0.3333, 0.2239], ["Ga", 0.8333, 0.6667, 0.2239], ["Ga", 0.8333, 0.1667, 0.2239], ["N", 0.1667, 0.6667, 0.2377], ["N", 0.3333, 1.0, 0.2377], ["N", 0.1667, 0.1667, 0.2377], ["N", 0.3333, 0.5, 0.2377], ["N", 0.5, 0.8333, 0.2377], ["N", 0.5, 0.3333, 0.2377], ["N", 0.6667, 0.6667, 0.2377], ["N", 0.8333, 1.0, 0.2377], ["N", 0.6667, 0.1667, 0.2377], ["N", 0.8333, 0.5, 0.2377], ["N", 0.0, 0.8333, 0.2377], ["N", 1.0, 0.3333, 0.2377], ["H", 0.3333, 1.0, 0.2596], ["H", 0.1667, 0.1667, 0.2596], ["H", 0.3333, 0.5, 0.2596], ["H", 0.5, 0.8333, 0.2596], ["H", 0.6667, 0.6667, 0.2596], ["H", 0.6667, 0.1667, 0.2596], ["H", 0.8333, 0.5, 0.2596], ["H", 0.0, 0.8333, 0.2596], ["H", 1.0, 0.3333, 0.2596], ["Hf", 0.9158, 0.2261, 0.7968], ["Hf", 0.2308, 0.9958, 0.8251], ["Hf", 0.632, 0.9716, 0.931], ["O", 0.3162, 0.1453, 0.9646], ["O", 0.8153, 0.9937, 0.9148], ["Hf", 0.3473, 0.9861, 0.6665], ["Zn", 0.3835, 0.8522, 0.7911], ["O", 0.1706, 0.6385, 0.9061], ["Hf", 0.6977, 0.1821, 0.6693], ["O", 0.6645, 0.6602, 0.9155], ["O", 0.4876, 0.5019, 0.6426], ["O", 0.0292, 0.8038, 0.7542], ["O", 0.2607, 0.8666, 0.8505], ["O", 0.4781, 0.3433, 0.7475], ["Zn", 0.2461, 0.3079, 0.7838], ["O", 0.8801, 0.7065, 0.9597], ["O", 0.327, 0.8213, 0.7493], ["O", 0.6512, 0.8328, 0.6441], ["O", 0.5638, 0.3889, 0.8709], ["O", 0.784, 0.6429, 0.795], ["O", 0.5109, 0.9961, 0.9627], ["Zn", 0.1659, 0.0139, 0.8925], ["O", 0.4734, 0.4636, 0.9606], ["O", 0.5401, 0.33, 0.8094], ["O", 0.844, 0.1843, 0.6426], ["O", 0.0579, 0.432, 0.8531], ["O", 0.3556, 0.1582, 0.6447], ["O", 0.3527, 0.6443, 0.9638], ["O", 0.5845, 0.1435, 0.8424], ["O", 0.9616, 0.6932, 0.7002], ["O", 0.2649, 0.3802, 0.8597], ["Hf", 0.1359, 0.4914, 0.6661], ["Hf", 0.8358, 0.5416, 0.6735], ["O", 0.2339, 0.3871, 0.7458], ["Zn", 0.5967, 0.7574, 0.7392], ["O", 0.7342, 0.8401, 0.8192], ["Hf", 0.4786, 0.6325, 0.9367], ["Hf", 0.8358, 0.0424, 0.735], ["O", 0.8526, 0.1442, 0.8374], ["Hf", 0.8728, 0.8545, 0.7915], ["O", 0.2429, 0.8973, 0.9086], ["Hf", 0.178, 0.469, 0.8892], ["O", 0.787, 0.095, 0.6936], ["O", 0.1349, 0.3294, 0.6445], ["O", 0.5914, 0.9873, 0.7971], ["Hf", 0.1378, 0.7446, 0.7288], ["O", 0.5233, 0.1541, 0.6946], ["Hf", 0.5941, 0.4922, 0.7828], ["O", 0.2975, 0.6742, 0.8037], ["O", 0.7378, 0.467, 0.7561], ["O", 0.1114, 0.3701, 0.7961], ["Hf", 0.249, 0.5164, 0.826], ["O", 0.3165, 0.6377, 0.645], ["O", 0.5378, 0.8878, 0.8636], ["Hf", 0.3903, 0.327, 0.8418], ["Hf", 0.9905, 0.1609, 0.9344], ["Hf", 0.348, 0.8113, 0.8809], ["O", 0.5123, 0.0342, 0.9079], ["Hf", 0.6406, 0.327, 0.727], ["O", 0.0014, 0.5262, 0.9579], ["Hf", 0.4841, 0.3507, 0.6639], ["O", 0.1576, 0.2896, 0.9609], ["O", 0.8238, 0.171, 0.9569], ["O", 0.4201, 0.203, 0.9158], ["O", 0.3429, 0.3245, 0.6916], ["O", 0.9067, 0.0538, 0.7787], ["Hf", 0.0759, 0.4186, 0.7351], ["Hf", 0.6687, 0.9633, 0.8333], ["Hf", 0.4128, 0.4518, 0.7249], ["O", 0.1652, 0.592, 0.7042], ["O", 0.3649, 0.0188, 0.7951], ["Hf", 0.8369, 0.8227, 0.9333], ["O", 0.6346, 0.4637, 0.6947], ["Zn", 0.9147, 0.6064, 0.7723], ["O", 0.6902, 0.3328, 0.959], ["O", 0.3149, 0.6317, 0.8635], ["O", 0.0569, 0.3316, 0.6951], ["Hf", 0.0601, 0.7108, 0.9287], ["O", 0.744, 0.2753, 0.8937], ["O", 0.2064, 0.8431, 0.6431], ["O", 0.3198, 0.1294, 0.8615], ["O", 0.1931, 0.8457, 0.9611], ["O", 0.497, 0.6406, 0.7029], ["O", 0.4834, 0.7931, 0.9155], ["O", 0.9982, 0.0234, 0.6442], ["O", 0.9107, 0.2453, 0.7488], ["Zn", 0.6994, 0.5283, 0.8962], ["O", 0.8704, 0.5453, 0.9115], ["Hf", 0.4927, 0.7421, 0.6687], ["O", 0.6717, 0.3411, 0.6458], ["Hf", 0.5431, 0.197, 0.8802], ["O", 0.4068, 0.4709, 0.8099], ["O", 0.147, 0.1611, 0.9117], ["Hf", 0.467, 0.9784, 0.7268], ["O", 0.6221, 0.938, 0.7358], ["O", 0.9758, 0.0337, 0.7075], ["O", 0.5716, 0.1533, 0.7515], ["O", 0.5215, 0.591, 0.7587], ["O", 0.5296, 0.0404, 0.6427], ["Hf", 0.3238, 0.2959, 0.9362], ["Hf", 0.8447, 0.3741, 0.933], ["O", 0.7982, 0.356, 0.697], ["Zn", 0.8764, 0.2906, 0.8647], ["O", 0.817, 0.6472, 0.6433], ["Hf", 0.9749, 0.1439, 0.6708], ["O", 0.3348, 0.4654, 0.9143], ["O", 0.0456, 0.5624, 0.7543], ["O", 0.9642, 0.9961, 0.9607], ["O", 0.4557, 0.8825, 0.6867], ["O", 0.8002, 0.8396, 0.7458], ["O", 0.9913, 0.8403, 0.9085], ["O", 0.265, 0.9314, 0.7065], ["O", 0.2485, 0.187, 0.8122], ["O", 0.9983, 0.3272, 0.9122], ["Hf", 0.5795, 0.1733, 0.7991], ["O", 0.6571, 0.8247, 0.9589], ["Hf", 0.3666, 0.0216, 0.9403], ["Zn", 0.9454, 0.8466, 0.7194], ["O", 0.7863, 0.2955, 0.7965], ["O", 0.0335, 0.8968, 0.815], ["O", 0.9849, 0.507, 0.6467]]}, "definitions": "The barrier for holes is the channel's valence edge less the insulator's, and that for electrons is the insulator's conduction edge less the channel's. By our own rule, the glass's valence edge passes over one filled level for every 20 anions, which in oxides usually puts it 0.2 to 0.7 eV under the highest, and with nitrogen can put it further. Its conduction edge passes over up to as many empty levels that are spread over fewer than ten atoms.", "run_times": ["r²SCAN and HSE06 on the channel's crystal (4 atoms): 11 s on 16 vCPUs (Intel Xeon).", "melt, quench and vibrations of the glass with PET-MAD, 6 runs (98 atoms): 1,571 to 3,430 s each on 4 vCPUs (AMD EPYC).", "r²SCAN relaxation of the glass in the DFT code, 6 runs (98 atoms): 182 to 268 s each on 16 vCPUs (AMD EPYC, Intel Xeon).", "levels of the glass in the DFT code, once with HSE06 and twice with dielectric-dependent PBE0, 6 runs (98 atoms): 404 to 908 s each on 16 vCPUs (AMD EPYC, Intel Xeon).", "melt and quench of the insulator on the channel with PET-MAD, 10 runs (289 atoms): 1,062 to 3,374 s each on 16 vCPUs (AMD EPYC, Intel Xeon).", "r²SCAN relaxation of the stack in the DFT code, 10 runs (379 atoms): 439 to 1,462 s each on 16 vCPUs (AMD EPYC, Intel Xeon)."]}